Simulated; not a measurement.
{"formula": "NaIn2AlCl6", "space_group": "P-3m1", "property": "electric field gradients and quadrupole couplings", "method": {"name": "r²SCAN+rVV10", "program": "dft", "known_error": "In our tests on 74 crystals, 83 quadrupole couplings of various elements lay typically 10% from the measured ones, and within 25% four times in five, though small ones can be far off."}, "notes": ["The gradients are for atoms at rest. Vzz is the tensor's principal value of largest size. A coupling is the size of eQVzz/h, for the isotope's tabulated quadrupole moment Q (Stone, IAEA, INDC(NDS)-0833, 2021).", "Spin–orbit coupling is left out, which can move the gradients at and beside In. In our tests it moved some heavy elements' by next to nothing, and Bi's in Bi₂Se₃ by over half.", "The remaining notes are on the crystal's structure and ground state.", "The gap of a halide in r²SCAN+rVV10 is typically 25 to 35% too narrow, by our tests."], "structure": {"cell": {"a": 6.872, "c": 6.59}, "sites": [["Na", "1a", 0, 0, 0], ["In", "2d", "1/3", "2/3", 0.3472], ["Al", "1b", 0, 0, 0.5], ["Cl", "6i", 0.1603, 0.8397, 0.704]], "relaxed_in": "r²SCAN+rVV10", "starting_structure": "a calculated one from the Alexandria database"}, "values": {"sites": {"Na": {"Vzz_1e21_V_per_m2": -0.51, "asymmetry": 0.0, "isotope": "23Na", "quadrupole_coupling_size_MHz": 1.29, "highest_NQR_line_MHz": 0.646}, "In": {"Vzz_1e21_V_per_m2": -1.26, "asymmetry": 0.0, "isotope": "115In", "quadrupole_coupling_size_MHz": 23.6, "highest_NQR_line_MHz": 3.93}, "Al": {"Vzz_1e21_V_per_m2": -0.015, "asymmetry": 0.0, "isotope": "27Al", "quadrupole_coupling_size_MHz": 0.053, "highest_NQR_line_MHz": 0.016}, "Cl": {"Vzz_1e21_V_per_m2": 7.7, "asymmetry": 0.41, "Vzz_axis": "towards a neighbouring Al", "isotope": "35Cl", "quadrupole_coupling_size_MHz": 15.2, "highest_NQR_line_MHz": 7.81}}}, "ground_state": {"method": "r²SCAN+rVV10", "program": "dft", "energy_above_hull_meV_per_atom": 38, "magnetic_order": "none"}, "notes_on_the_results": {"notes": ["By Löwdin's projections, Cl's p orbital along the axis of Vzz holds 1.73 electrons, and the two across it 1.88 each on average. These counts move charge from anions to cations, so they compare only between sites with like neighbours, and to about 0.03 electron. In our tests an imbalance of under 0.2 electron followed the gradient poorly."]}, "run_times": {"this_property": ["r²SCAN+rVV10 single point with electric field gradients (10 atoms, 180 k-points): 21 s on 4 vCPUs (Intel Xeon).", "r²SCAN+rVV10 single point (10 atoms, 180 k-points): 30 s on 4 vCPUs (Intel Xeon).", "Together these used 3.4 vCPU-minutes."]}}